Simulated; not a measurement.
{"formula": "BiSnSbO6", "space_group": "P-31c", "property": "point defect", "of": {"defect": "Sn on Bi's site"}, "method": {"name": "r²SCAN supercell at one k-point, searched from several starting structures in PBEsol, relaxed in VASP, given its energies by single points in our DFT code, corrected for its size, and set against HSE06's band edges", "program": "VASP 6.6.1 for the supercells' structures, with our DFT code for their energies, our DFT code for the band edges and the permittivity, and pydefect 0.10.1 for the correction", "known_error": "This sort of defect wasn't checked systematically, but donors' levels deeper than 0.1 eV were 0.4 eV from measured ones on average, and anion vacancies' 0.6 eV; formation energies were 0.5 eV off for Schottky and Frenkel pairs, nearly all in halides, and a like calculation of neutral oxygen vacancies was 0.8 eV off. All those tests but the oxygen vacancies' had VASP's energies for the supercells, and not our DFT code's. The cells weren't relaxed again in our DFT code, which would usually change the energies only slightly. A capture's relaxation and emission peak are more sensitive to that."}, "notes": ["Charges from +1 to −1 were calculated, in a supercell of 72 atoms whose images lie 9.9 Å apart. There, at one mean-value k-point, away from Γ, VASP relaxed nine defect structures with PBEsol, and then, with r²SCAN, the best at each charge that the defect held. A relaxation stops, often at its first step in the second functional, once it is predicted to gain under 4 meV more in the first or 8 meV in the second, and that gain is counted. One that runs out of steps may have up to 50 meV left. The size correction (after Kumagai and Oba) uses a static permittivity of 23 to 24 by axis.", "Only the nearest neighbours are listed, so longer bonds may be left out. In such a compound of Bi, HSE06's gap may be too wide as well as too narrow, and the levels' depths err with it. The edges' error also passes into the formation energies of charged states, and of those with a shallow or localised carrier.", "The remaining notes are on the crystal's structure and ground state.", "With spin–orbit coupling a gap in r²SCAN is usually too narrow, so it needn't be nearer the real one than the gap without."], "structure": {"cell": {"a": 5.359, "c": 9.925}, "sites": [["Bi", "2b", 0, 0, 0], ["Sn", "2c", "1/3", "2/3", 0.25], ["Sb", "2d", "2/3", "1/3", 0.25], ["O", "12i", 0.0104, 0.3699, 0.6395]], "relaxed_in": "r²SCAN", "starting_structure": "a calculated one from the Alexandria database"}, "values": {"host_band_gap_eV": 3.44, "stable_charges": [1, -1], "further_charges_may_be_stable": true, "transition_levels": [{"charges": "+1/-1", "above_valence_band_eV": 1.99, "below_conduction_band_eV": 1.45}], "formation_energy_with_fermi_level_at_valence_band_top_eV": {"+1": -0.19, "0": 1.89, "-1": 3.79}, "formation_energy_with_fermi_level_in_mid_gap_eV": 1.53, "growth_for_these_energies": {"favours_the_defect": "most", "chemical_potentials_from_elements_at_0_K_eV": {"Sn": -3.41, "Bi": -2.36}, "in_equilibrium_with": ["the phases into which the crystal would decompose, in its place", "solid SnO₂ from the Materials Project", "solid BiSbO₄ from the Materials Project", "solid BiSb₃O₈ from our own calculations"]}, "opposite_growth": {"chemical_potentials_from_elements_at_0_K_eV": {"Sn": -3.41, "Bi": -1.73}, "in_equilibrium_with": ["the phases into which the crystal would decompose, in its place", "O₂ gas at 1000 K and 1 bar", "solid SnO₂ from the Materials Project", "solid Bi₂Sn₂O₇ from OQMD"], "adds_to_formation_energy_eV": 0.63}, "capture_of_a_carrier": {"charge_before": -1, "captures": "hole", "zero_phonon_line_eV": 1.9, "relaxation_energy_eV": 0.76, "mean_phonon_energy_meV": 61, "huang_rhys_factor": 12.4, "classical_barrier_to_nonradiative_capture_eV": 0.43, "emission_peak_if_radiative_eV": 1.14, "emission_width_at_300_K_eV": 0.56}}, "ground_state": {"method": "r²SCAN", "program": "our DFT code", "energy_above_hull_meV_per_atom": 29, "magnetic_order": "none"}, "notes_on_the_results": {"notes": ["Aligned by the mean electrostatic potential, HSE06's valence-band top lies 0.48 eV below r²SCAN's, and its conduction-band bottom 0.21 eV above r²SCAN's, whose gap is 2.75 eV with the supercell's settings. These values leave out spin–orbit coupling, which narrows the ground state's gap by 0.38 eV. Unless it is said below, a deep level stays put while those edges move, so its depth changes by that edge's shift.", "The formation energies and levels are from single points in our DFT code with r²SCAN, at the same k-point, on the structures that VASP relaxed: the perfect cell's and the defect's at charges of +1, 0 and −1. The elements' energies are our DFT code's too, as the chemical potentials are. The structures, the spins, the orbitals that decide which states count and the relaxation that follows a capture are VASP's. So are r²SCAN's own gap and band edges above.", "The level (+1/−1) takes more than one electron at once, but there the charge 0 lies 0.09 eV higher, so near that a negative U isn't shown.", "At a charge of −1, it has 6 O at 2.42 to 2.46 Å, where Bi had 6 O at 2.40 Å. At a charge of +1, it has 6 O at 2.21 Å, where Bi had 6 O at 2.40 Å.", "These energies put the crystal 29 meV per atom above its competing phases of other formulas, which is within the functional's error, so it is taken as level with them, which narrows the chemical potentials' range or fixes them.", "At a charge of −1 the defect can capture a hole from the valence-band top, which frees 1.90 eV. The atoms then move, by 1.9 amu^½ Å in mass-weighted distance, and give 0.76 eV to phonons, so the emission peaks at 1.14 eV. Of that relaxation, 0.30 eV is the correction for the cell's size, mostly for the ions' polarisation beyond it. The motion and its forces are only those within the cell. By the forces that set off that motion, the phonons' mean energy is 61 meV, and so the Huang–Rhys factor is 12. That makes the band 0.51 eV wide at half its height in the cold, and 0.56 eV at 300 K. The two states' parabolas cross 0.43 eV up, which is the classical barrier to capture without light. Any error in HSE06's gap passes into these energies. This capture is at the level (0/−1), 1.90 eV above the valence-band top and 1.55 eV below the conduction-band bottom. That isn't among the levels above, since the state at a charge of 0 misses being stable by 0.09 eV where it comes nearest. In that state, with one unpaired electron and 38% of the atoms' spin on one Sn, it has 6 O at 2.32 Å, where Bi had 6 O at 2.40 Å. Stiff modes rule the phonons' mean energy, so the Huang–Rhys factor is a lower bound. In our tests in GaN, this method's emission peaks were 0.15 to 0.9 eV too low.", "O₂ is taken as no richer than at 1000 K and 1 bar, and all else is at 0 K. With the Fermi level less than 0.19 eV above the valence-band top its energy is below zero, so it would form until it had pushed the Fermi level back.", "The remaining notes are on the crystal's structure and ground state.", "Without spin–orbit coupling, a wide gap in r²SCAN of an oxide of Bi is typically within about 10% of the measured edge of absorption."]}, "run_times": {"this_property": ["Our DFT code, r²SCAN single point, 5 runs: from 13 s (18 atoms, 48 k-points) to 46 s (72 atoms, 1 k-point, spin-polarised) on 4 vCPUs, summing to 1.9 min.", "Our DFT code, HSE06 single point (18 atoms, 48 k-points): 42 s on 16 vCPUs (AMD EPYC).", "Our DFT code, r²SCAN single point with band energies (18 atoms, 75 k-points, bands at 4 k-points): 10 s on 4 vCPUs (AMD EPYC).", "Our DFT code, r²SCAN DFPT Γ-point phonons, permittivity and Born charges with their ground state (18 atoms, 48 k-points, further k-points of its own for the field's response): 47 s on 16 vCPUs (AMD EPYC).", "pydefect, finite-size charge corrections, 9 runs: 2 to 3 s each on 4 vCPUs (AMD EPYC), summing to 20 s.", "Its runs, timed or not, include those on the perfect crystal, and any on an element, but not those behind its hull of competing phases."]}}